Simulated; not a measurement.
{"formula": "K2Na2Sm4Nb2O13", "space_group": "C2/c", "property": "band gap under pressure", "method": {"name": "r²SCAN, from cells of slightly less and more volume with the shape and atoms relaxed, at 0 K", "program": "our DFT code", "known_error": "In our tests of r²SCAN on nine mostly stiff crystals without moments, the gap's dE/d ln V was on average 1.0 eV from the measured one and its dE/dP 7 meV per GPa, though a soft crystal's error per GPa can be many times that; none of those tests used our PAW files with 4f in the core."}, "notes": ["With 4f held in the core, the band edges are those of the other electrons, and the real crystal may have a 4f level between them.", "The remaining notes are on the crystal's structure and ground state.", "Sm is calculated as trivalent, with its 4f electrons held in the core, so their moment and levels are left out. Its PAW file is pslibrary's, regenerated with an added f projector that was set by agreement with VASP.", "Sm's empty 4f level may really lie below the conduction band, and narrow the gap.", "The gap in r²SCAN is usually too narrow, unless a real 4f level lies inside it."], "structure": {"cell": {"a": 24.155, "b": 5.67, "c": 11.223, "beta": 116.48}, "sites": [["K", "8f", 0.2492, 0.0527, 0.1329], ["Na", "8f", 0.159, 0.4627, 0.5232], ["Sm", "8f", 0.0632, 0.0461, 0.9503], ["Sm", "8f", 0.0631, 0.4627, 0.6727], ["Nb", "8f", 0.1515, 0.0337, 0.2833], ["O", "4e", 0, 0.7423, 0.25], ["O", "8f", 0.0011, 0.2514, 0.4759], ["O", "8f", 0.1019, 0.2304, 0.3411], ["O", "8f", 0.1308, 0.1917, 0.639], ["O", "8f", 0.1324, 0.2721, 0.1403], ["O", "8f", 0.1352, 0.2259, 0.8771], ["O", "8f", 0.2357, 0.0639, 0.3764]], "relaxed_in": "r²SCAN", "starting_structure": "a measured one from the Crystallography Open Database"}, "values": {"gap_slope_with_pressure_meV_per_GPa": 14.6, "gap_slope_with_log_volume_eV": -1.31, "least_direct_gap_slope_with_log_volume_eV": -1.27, "hydrostatic_bulk_modulus_GPa": 89.9}, "ground_state": {"method": "r²SCAN", "program": "our DFT code", "energy_above_hull_meV_per_atom": 0, "band_gap_eV": 4.44, "magnetic_order_without_4f_moments": "none"}, "notes_on_the_results": {"notes": ["With 2% less and more volume (steps of 0.02 in ln V), and the shape and atoms relaxed, the pressure changes by +1.89 and −1.70 GPa, which is a bulk modulus of 89.9 GPa. Each 1% of volume changes a by 0.43%, b by 0.24% and c by 0.25%, and the angles too.", "The r²SCAN gap changes by +27 meV when squeezed and by −25 meV when stretched, so dE/d ln V is −1.31 eV and dE/dP is 14.6 meV per GPa.", "The least direct gap changes by +25 meV when squeezed and by −26 meV when stretched, so its dE/d ln V is −1.27 eV and its dE/dP is 14.1 meV per GPa."]}, "run_times": {"this_property": ["Our DFT code, r²SCAN relaxation in a fixed cell, 7 runs (46 atoms, 64 k-points): from 29 s (4 steps) to 3.5 min (5 steps) on 16 vCPUs, summing to 12 min.", "Our DFT code, r²SCAN single point with band energies, 3 runs (46 atoms, 16 k-points, bands at 27 k-points): 11 to 37 s each on 16 vCPUs, summing to 59 s.", "Together these used 3.6 vCPU-hours."]}}